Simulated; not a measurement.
{"material": "amorphous Zr₇₄Al₁₈Si₈ oxide", "family": "amorphous high-κ oxides", "design": {"base": "Zr", "second": "Al", "second_percent": 18, "third": "Si", "third_percent": 8, "fourth": null, "fourth_percent": 0, "nitrogen": 0}, "nominal_atomic_percent": {"Al": 6.19, "O": 65.64, "Si": 2.75, "Zr": 25.43}, "method": "One cell of this glass, which learned potentials quenched from the melt and DFT then relaxed. One cell's values scatter about the glass's. Springs kept the hot anions from pairing. So fast a quench leaves more disorder than a real glass has, and the composition may really crystallise or unmix. VASP then calculated the cells in r²SCAN+rVV10 at one k-point, without spin. A cell counts as relaxed if no force is over 0.15 eV/Å. A learned potential proposes how the ions follow a strain or a field, and directions in which it slides are pinned. That can leave one cell's modulus a fifth too high. The moduli are Voigt's averages, an upper bound. Neighbours are counted within 1.32 times the cation's usual distance to its three nearest anions, and their means are over the cations. The mean bond length averages each kind of bond's median. The formation energy is from the elements' crystals and molecules, whose runs had their own cutoff and k-meshes, with no correction. The electrons' responses are plain r²SCAN's. The spectrum is of independent electrons on a finer mesh, with the empty bands raised by HSE06's shift. Tauc's line is fitted where α is 30,000 to 200,000 per cm, and no gap is given where it ends well below the cells' lowest transitions. The index is at 633 nm, from ε∞ in a finite field, with that spectrum's dispersion.", "check_against_measurements": {"summary": "Against measurements on dense films and bulk glasses of oxides and oxynitrides, this method's mean error, and its root-mean-square error in a change, were: density 1% low and 5% (45 cases); Young's modulus 18% low and 21% (29 cases); index 1% high and 3% (34 cases); dielectric constant κ 3% low and 37% (76 cases); Tauc gap 13% low and 23% (31 cases, and 1 with no value). Over amorphous materials of all sorts, they were 1% high and 2% for 50 bond lengths, and 1% high and 13% for 53 coordination numbers. No formation energy or thermal conductivity was compared.", "properties": {"density": {"bar": "met", "least_change_taken_as_resolved": "12%"}, "Young's modulus": {"bar": "missed, with an error in a change of 21% (23% among films), against a bar of 11% and 64% for predicting no change", "least_change_taken_as_resolved": "26%"}, "refractive index": {"bar": "missed, with an error in a change of 4.1% among films, against a bar of 3.5% and 19% for predicting no change", "least_change_taken_as_resolved": "7%"}, "dielectric constant κ": {"bar": "missed, with an error in a change of 37% (45% among films), against a bar of 15% and 90% for predicting no change", "least_change_taken_as_resolved": "57%"}, "Tauc gap": {"bar": "missed, with an error in a change of 23%, against a bar of 9% and 39% for predicting no change", "least_change_taken_as_resolved": "26%"}, "mean bond length": {"bar": "missed, with an error in a change of 2.7% among films, against a bar of 2% and 22% for predicting no change", "least_change_taken_as_resolved": "4%"}, "mean coordination number": {"bar": "missed, with an error in a change of 13% (15% among films), against a bar of 10% and 69% for predicting no change", "least_change_taken_as_resolved": "17%"}}}, "known_limit": "In the comparison with measurements, five of nine films with much La or Zr had a calculated κ of 1.6 to 1.8 times the measured one, though two of LaLuO₃ had a third too little. So a rise in κ that comes from adding either may not be real.", "atoms_in_the_cell": {"Al": 6, "O": 65, "Si": 3, "Zr": 25}, "density_g_per_cm3": 4.781, "youngs_modulus_gpa": 130.608, "mean_coordination": 5.853, "mean_bond_length_angstrom": 2.057, "formation_energy_ev_per_atom": -3.503, "bulk_modulus_gpa": 107.846, "shear_modulus_gpa": 50.305, "failures": [], "structure_from_the_learned_potential": {"cubic_cell_side_angstrom": 10.747, "positions_angstrom": {"Al": [[6.349, 0.786, 2.571], [5.012, 8.178, 0.887], [7.05, 3.218, 0.802], [0.095, 7.881, 0.326], [7.365, 2.919, 8.439], [8.021, 10.507, 7.676]], "O": [[6.58, 4.964, 4.635], [1.605, 4.852, 3.468], [9.589, 1.073, 2.376], [1.349, 10.074, 3.042], [2.872, 2.231, 6.833], [7.294, 10.185, 3.1], [1.876, 10.389, 8.614], [4.729, 0.225, 2.23], [6.013, 4.472, 1.475], [8.654, 2.372, 5.613], [10.379, 1.529, 10.67], [9.707, 0.41, 7.533], [6.913, 1.893, 3.784], [3.976, 2.862, 0.155], [3.409, 7.819, 8.531], [9.744, 7.553, 9.404], [2.171, 9.575, 6.125], [5.465, 7.215, 6.364], [2.659, 0.331, 0.52], [9.096, 3.176, 8.417], [10.392, 5.748, 5.252], [0.634, 7.282, 1.879], [8.685, 3.824, 0.928], [0.816, 3.355, 5.385], [0.729, 2.152, 8.412], [9.982, 8.465, 6.408], [0.343, 5.161, 8.717], [4.616, 3.532, 5.193], [6.601, 3.539, 9.879], [7.105, 1.267, 7.914], [6.515, 1.557, 0.994], [8.315, 6.02, 6.799], [7.514, 7.749, 4.573], [8.768, 6.129, 2.554], [4.594, 9.281, 7.136], [6.428, 3.574, 7.114], [9.802, 4.051, 3.446], [3.417, 4.485, 9.013], [9.585, 9.376, 3.747], [1.58, 7.373, 10.164], [4.43, 8.912, 4.557], [9.098, 8.447, 0.807], [0.571, 9.639, 0.082], [6.301, 7.968, 1.971], [7.052, 8.997, 7.558], [3.425, 8.386, 1.754], [7.051, 7.925, 9.956], [3.058, 0.791, 4.647], [4.006, 6.197, 4.072], [5.266, 0.496, 5.812], [4.778, 6.85, 10.527], [7.716, 10.659, 5.793], [5.675, 5.753, 8.485], [3.77, 3.144, 2.907], [0.153, 4.711, 1.081], [1.906, 7.833, 4.376], [3.366, 5.708, 6.729], [3.417, 5.362, 1.485], [4.718, 9.484, 10.387], [1.334, 7.072, 7.062], [1.582, 3.2, 10.456], [10.685, 0.615, 5.199], [8.723, 9.99, 9.387], [4.123, 1.059, 8.867], [1.463, 2.183, 2.634]], "Si": [[8.515, 8.498, 10.004], [0.305, 4.552, 4.397], [9.53, 4.779, 1.984]], "Zr": [[3.466, 0.201, 6.792], [0.415, 9.279, 5.013], [10.409, 3.568, 9.951], [8.08, 8.324, 2.635], [5.544, 7.825, 8.553], [4.991, 4.711, 3.286], [0.599, 0.629, 1.684], [3.285, 7.705, 6.004], [4.553, 0.897, 0.158], [8.279, 5.943, 4.844], [6.207, 9.201, 5.668], [10.306, 2.114, 6.629], [5.303, 5.183, 6.496], [4.985, 4.894, 10.341], [2.78, 2.694, 4.686], [2.597, 9.19, 10.041], [6.554, 1.989, 5.815], [8.861, 0.611, 4.123], [2.211, 6.132, 8.578], [2.775, 2.57, 8.881], [3.34, 9.956, 3.277], [2.334, 6.802, 2.668], [2.26, 3.675, 1.533], [10.085, 6.776, 7.41], [10.734, 0.214, 9.241]]}}, "structure_relaxed_by_dft": {"cubic_cell_side_angstrom": 10.74, "positions_angstrom": {"Al": [[6.339, 0.79, 2.573], [5.01, 8.175, 0.883], [7.049, 3.208, 0.809], [0.096, 7.877, 0.34], [7.361, 2.915, 8.444], [8.014, 10.504, 7.667]], "O": [[6.576, 4.965, 4.646], [1.609, 4.841, 3.462], [9.564, 1.068, 2.373], [1.347, 10.067, 3.034], [2.861, 2.228, 6.824], [7.272, 10.186, 3.142], [1.872, 10.366, 8.604], [4.724, 0.231, 2.22], [6.013, 4.458, 1.491], [8.645, 2.384, 5.6], [10.377, 1.529, 10.66], [9.693, 0.419, 7.528], [6.905, 1.914, 3.769], [3.987, 2.857, 0.16], [3.404, 7.82, 8.52], [9.738, 7.552, 9.39], [2.17, 9.56, 6.122], [5.468, 7.207, 6.35], [2.659, 0.338, 0.514], [9.092, 3.161, 8.418], [10.397, 5.751, 5.253], [0.621, 7.277, 1.897], [8.681, 3.828, 0.926], [0.812, 3.353, 5.385], [0.726, 2.148, 8.406], [9.96, 8.461, 6.4], [0.345, 5.158, 8.702], [4.632, 3.514, 5.203], [6.597, 3.538, 9.882], [7.09, 1.268, 7.914], [6.522, 1.541, 0.987], [8.31, 5.992, 6.793], [7.52, 7.744, 4.575], [8.758, 6.131, 2.55], [4.594, 9.268, 7.121], [6.433, 3.573, 7.119], [9.8, 4.051, 3.438], [3.418, 4.476, 9.004], [9.579, 9.371, 3.739], [1.575, 7.368, 10.167], [4.434, 8.909, 4.538], [9.094, 8.447, 0.805], [0.571, 9.634, 0.088], [6.304, 8.001, 1.961], [7.044, 9.0, 7.544], [3.416, 8.387, 1.734], [7.044, 7.914, 9.944], [3.045, 0.777, 4.643], [4.002, 6.188, 4.055], [5.259, 0.494, 5.79], [4.76, 6.847, 10.53], [7.712, 10.665, 5.795], [5.662, 5.751, 8.488], [3.774, 3.128, 2.921], [0.159, 4.726, 1.071], [1.91, 7.833, 4.361], [3.355, 5.698, 6.723], [3.413, 5.346, 1.471], [4.727, 9.476, 10.371], [1.336, 7.079, 7.059], [1.585, 3.196, 10.449], [10.679, 0.618, 5.204], [8.713, 9.987, 9.38], [4.115, 1.048, 8.85], [1.454, 2.174, 2.632]], "Si": [[8.509, 8.492, 9.997], [0.309, 4.551, 4.395], [9.527, 4.788, 1.976]], "Zr": [[3.47, 0.19, 6.798], [0.416, 9.282, 5.006], [10.404, 3.571, 9.951], [8.084, 8.33, 2.645], [5.541, 7.831, 8.541], [5.004, 4.688, 3.301], [0.585, 0.628, 1.68], [3.284, 7.693, 5.994], [4.564, 0.891, 0.15], [8.281, 5.935, 4.836], [6.21, 9.192, 5.643], [10.295, 2.127, 6.633], [5.304, 5.179, 6.512], [4.979, 4.89, 10.344], [2.776, 2.682, 4.699], [2.6, 9.171, 10.036], [6.536, 2.0, 5.807], [8.845, 0.63, 4.135], [2.21, 6.125, 8.566], [2.768, 2.564, 8.875], [3.334, 9.953, 3.266], [2.339, 6.792, 2.659], [2.276, 3.659, 1.534], [10.076, 6.77, 7.401], [10.724, 0.209, 9.229]]}}, "run_times": ["melt and quench on the learned potential PET-MAD-S 1.6 (with VASP's single points, to correct its pressure), 6 runs (99 atoms): 6,350 to 8,749 s each on 4 vCPUs (AMD EPYC).", "r²SCAN+rVV10 relaxation in VASP, 6 runs (99 atoms): 338 to 630 s each on 16 vCPUs (AMD EPYC, Intel Xeon).", "r²SCAN response to a field in VASP, 4 runs (99 atoms): 856 to 2,038 s each on 16 vCPUs (AMD EPYC, Intel Xeon).", "r²SCAN+rVV10 force constants in VASP, 4 runs (99 atoms): 394 to 932 s each on 16 vCPUs (AMD EPYC, Intel Xeon).", "r²SCAN+rVV10 elastic constants in VASP, 5 runs (99 atoms): 707 to 1,037 s each on 16 vCPUs (AMD EPYC, Intel Xeon).", "HSE06 levels in VASP, 4 runs (99 atoms): 214 to 314 s each on 16 vCPUs (AMD EPYC, Intel Xeon).", "r²SCAN optical spectrum in VASP, 4 runs (99 atoms): 709 to 867 s each on 16 vCPUs (AMD EPYC).", "r²SCAN+rVV10 elastic constants in VASP, with no result: 972 s on 16 vCPUs (AMD EPYC)."]}